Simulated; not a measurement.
{"formula": "K2Pd3PtSe6", "space_group": "R-3m", "property": "spin–orbit splittings at the band edges", "method": {"name": "r²SCAN with spin–orbit coupling", "program": "dft", "known_error": "In our tests on 11 semiconductors with no atom heavier than tellurium, r²SCAN's split-off energies were typically 5% under the measured ones (in Carrier and Wei, arXiv:cond-mat/0403409), while its gaps are usually too narrow, and its spin splittings have had only one test against measurement (Sakano et al., arXiv:1205.3005)."}, "notes": ["The bands, and so the gap, were made self-consistent with spin–orbit coupling, with no atom moved.", "The crystal has an inversion, which with time reversal keeps every level twofold, so no band's spins are split.", "Coordinates of k are in the reciprocal axes of the conventional cell.", "The remaining notes are on the crystal's structure and ground state.", "The gap in r²SCAN+rVV10 is typically 20 to 30% too narrow, by our tests.", "With spin–orbit coupling a gap in r²SCAN+rVV10 is usually too narrow, so it needn't be nearer the real one than the gap without."], "values": {"r²SCAN_gap_without_the_coupling_eV": 1.18, "r²SCAN_gap_with_the_coupling_eV": 1.07, "valence_top_at": "zone-boundary point k = (0, 0.5, 1)", "conduction_bottom_at": "zone-boundary point k = (0, 0.5, 1)", "valence_spin_splitting_meV": 0, "valence_spin_splitting_coefficient_α_eV_Å": 0, "conduction_spin_splitting_meV": 0, "conduction_spin_splitting_coefficient_α_eV_Å": 0}, "structure": {"cell": {"a": 7.302, "c": 19.274}, "sites": [["K", "6c", 0, 0, 0.2997], ["Pd", "9d", 0.5, 0, 0.5], ["Pt", "3b", 0, 0, 0.5], ["Se", "18h", 0.1633, 0.8367, 0.0993]], "relaxed_in": "r²SCAN+rVV10", "starting_structure": "a calculated one from the Open Quantum Materials Database"}, "ground_state": {"method": "r²SCAN+rVV10", "program": "dft", "energy_above_hull_meV_per_atom": 0, "magnetic_order": "none"}, "notes_on_the_results": {"notes": ["Without the coupling, the conduction edge at the zone-boundary point k = (0, 0.5, 1) has three levels within 259 meV. With it, the second pair of levels there lies 212 meV higher than the first, and the third 257 meV higher. The closest fit to one threefold level has a split-off energy of under 1 meV. That doesn't count as a value, since the fit misses one of the levels by 22 meV.", "Without the coupling, the valence edge isn't a threefold level that lies clear of the other bands, so it gets no split-off energy."]}, "run_times": {"this_property": ["r²SCAN single point, 2 runs (12 atoms): 12 s (50 k-points) and 18 s (5×5×5 k-mesh) on 4 vCPUs (Intel Xeon).", "r²SCAN single point with band energies, 4 runs (12 atoms, 50 k-points): from 17 s (bands at 17 k-points) to 28 s (bands at 15 k-points) on 4 vCPUs (Intel Xeon), summing to 87 s.", "r²SCAN+SOC single point with band energies (12 atoms, 50 k-points, with a search for the band edges over many further k-points): 15 s on 16 vCPUs (Intel Xeon).", "Together these used 12 vCPU-minutes."]}}